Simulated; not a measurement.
{"formula": "CsYP2Se5S2", "space_group": "C2", "property": "band gap", "method": {"name": "HSE06, without phonons or spin–orbit coupling, but for the values that name the coupling", "program": "dft", "known_error": "In our tests on 150 semiconductors to which it gave 1 to 4 eV, HSE06 missed the measured gap by 0.3 eV on average, and was up to about 1 eV too narrow in ionic ones."}, "caution": "The crystal's structure or ground state is in some doubt; see the notes after the results.", "structure": {"cell": {"a": 9.239, "b": 10.48, "c": 6.805, "beta": 97.09}, "sites": [["Cs", "2a", 0, 0, 0], ["Y", "2b", 0, 0.6429, 0.5], ["P", "4c", 0.1919, 0.2874, 0.6022], ["Se", "2b", 0, 0.1523, 0.5], ["Se", "4c", 0.1166, 0.4474, 0.7667], ["Se", "4c", 0.1752, 0.6652, 0.1855], ["S", "4c", 0.2035, 0.8242, 0.6348]], "relaxed_in": "r²SCAN+rVV10", "starting_structure": "a calculated one from the Open Quantum Materials Database"}, "values": {"band_gap_eV": 2.36, "gap_type": "direct", "valence_top_at": "Γ", "conduction_bottom_at": "Γ", "least_direct_gap_eV": 2.36, "band_gap_with_spin_orbit_eV": 2.35}, "ground_state": {"method": "r²SCAN+rVV10", "program": "dft", "energy_above_hull_meV_per_atom": 38, "band_gap_eV": 1.79, "magnetic_order": "none"}, "notes_on_the_results": {"notes": ["The gap with spin–orbit coupling is HSE06's, less the 0.01 eV that the coupling takes from the gap in r²SCAN on this structure.", "The remaining notes are on the crystal's structure and ground state.", "The crystal's relaxation moved far from the starting structure."]}, "run_times": {"this_property": ["HSE06 single point with band energies (11 atoms, 36 k-points, bands at 5 k-points): 15 s on 16 vCPUs (AMD EPYC).", "r²SCAN single point, 2 runs (11 atoms): 15 s (36 k-points) and 35 s (120 k-points) on 4 vCPUs (Intel Xeon).", "r²SCAN single point with band energies (11 atoms, 36 k-points, bands at 75 k-points): 7 s on 16 vCPUs (AMD EPYC).", "r²SCAN single point with band energies (11 atoms, 36 k-points, bands at 5 k-points): 16 s on 4 vCPUs (Intel Xeon).", "r²SCAN+SOC single point with band energies (11 atoms, 36 k-points, with a search for the band edges over many further k-points): 69 s on 16 vCPUs (Intel Xeon).", "Together these used 29 vCPU-minutes.", "Of these, the runs added for a study of the band edges with spin–orbit coupling (methods run: r²SCAN, r²SCAN+SOC) used 25 vCPU-minutes.", "A calculation may also rest on runs that weren't added for it."]}}